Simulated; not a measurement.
{"formula": "U3Ta2NbC6", "space_group": "C2/m", "property": "relaxed structure and formation energy", "method": {"name": "r²SCAN", "program": "dft", "known_error": "On compounds of Pa to Cm in our tests, with or without rVV10, it missed over 50 measured formation enthalpies by 0.07 to 0.08 eV per atom and 147 volumes by 2.2% on average. Its competing phases and elements may have used any of our builds. Put on one zero, their energies agreed within 0.13 meV per atom in nine of ten, but about one magnetic run in fifty ended in another state."}, "notes": ["A learned potential took the relaxation's first steps, and DFT finished it. No distortion of lower symmetry was looked for, except any that an order of spins or orbitals brings, so the crystal may be unstable against one.", "The values with spin–orbit coupling rest on a further run, with no atom moved and the spins started along c. All the others leave it out. With Pa to Cm we haven't tested the coupling's effect on the formation energy against measurement, and it can differ much between functionals and between programs.", "The hull is built from a list of measured and predicted phases of these elements, in the same method. Most of those were relaxed by a learned potential and then loosely by DFT, which in a few left the potential's cell as it was.", "In our tests the cohesive energies of 22 transition metals missed by 0.4 eV per atom on average, and a compound carries its elements' errors in proportion.", "In our tests the cohesive energies of Th to Cm missed by up to 1 eV per atom.", "The states at the Fermi level are averaged over about 0.1 eV.", "A label such as U1 counts that element's sites, in the structure's order.", "Our list of phases has no other structure of this formula, so none was compared.", "A partly filled 5f shell has several states in r²SCAN, and a calculation can end in one that is up to 0.1 eV per atom above the lowest, with another gap and another ranking of the magnetic orders. In our tests, r²SCAN's volumes for metals with moments on uranium ran from 4% too small to 7% too large. In our tests against measurement, r²SCAN bound uranium's carbides too weakly, by 0.05 to 0.3 eV per atom, and most where they have least carbon.", "The moments on uranium are the spins alone, without the orbital moment, which opposes the spin and is usually as large or larger. The real moments on uranium, and their order, may be quite different, and in many such metals they vanish.", "Uranium has no stable isotope, so this crystal is radioactive.", "DFT can miss strong correlation in the 5f bands of uranium, so the real states at the Fermi level may be quite different.", "r²SCAN can give a metal moments that are too large, or that the real one lacks, and can choose the wrong order."], "values": {"formation_energy_eV_per_atom": -0.584, "energy_above_hull_meV_per_atom": 0, "cohesive_energy_eV_per_atom": 7.62, "band_gap_eV": 0.0, "states_at_fermi_level_per_eV_per_atom": 0.7, "unenhanced_sommerfeld_coefficient_mJ_per_K2_per_mol_of_atoms": 1.66, "density_g_per_cm3": 13.24, "volume_Å3_per_atom": 12.97, "magnetic_order": "antiferromagnetic", "kind_of_order_is_decided_in_this_method": true, "net_moment_μB_per_formula_unit": 0.0, "formation_energy_with_spin_orbit_eV_per_atom": -0.618, "band_gap_with_spin_orbit_eV": 0.0, "states_at_fermi_level_with_spin_orbit_per_eV_per_atom": 0.7, "dimensions_of_bonding": 3, "is_polar": false, "nearest_neighbours_Å": {"Ta–C": 2.25, "Nb–C": 2.27, "U–C": 2.44}, "neighbours": {"U1": "6 C (2 at 2.44 and 4 at 2.45 Å), 6 U (4 at 3.25 and 2 at 3.26 Å), 2 Nb at 3.40 Å and 4 Ta at 3.40 Å [UC₆ octahedron, angles 83 to 97°]", "U2": "6 C (2 at 2.44 and 4 at 2.45 Å), 6 U (1 at 3.24, 2 at 3.25 and 3 at 3.26 Å), 2 Nb at 3.40 Å and 4 Ta at 3.40 Å [UC₆ octahedron, angles 83 to 97°]", "Ta": "6 C (4 at 2.25 and 2 at 2.26 Å), 3 Nb at 3.25 Å, 3 Ta at 3.25 Å and 6 U at 3.40 Å [TaC₆ octahedron]", "Nb": "6 C at 2.27 Å, 6 Ta at 3.25 Å and 6 U at 3.40 Å [NbC₆ octahedron]", "C1": "2 Ta at 2.25 Å, 1 Nb at 2.27 Å and 3 U (1 at 2.44 and 2 at 2.45 Å)", "C2": "2 Ta at 2.25 and 2.26 Å, 1 Nb at 2.27 Å and 3 U (1 at 2.44 and 2 at 2.45 Å)"}, "lowest_mixture_of_other_formulas": [{"formula": "UTaC2", "space_group": "R-3m", "share_of_atoms": 0.667, "formation_energy_eV_per_atom": -0.601, "structure_is_from": "the Materials Project"}, {"formula": "UNbC2", "space_group": "R-3m", "share_of_atoms": 0.333, "formation_energy_eV_per_atom": -0.548, "structure_is_from": "the Materials Project"}], "energy_above_that_mixture_meV_per_atom": -1}, "structure": {"cell": {"a": 5.63, "b": 9.75, "c": 5.972, "beta": 108.32}, "sites": [["U", "2a", 0, 0, 0], ["U", "4g", 0, 0.3341, 0], ["Ta", "4h", 0, 0.1668, 0.5], ["Nb", "2d", 0, 0.5, 0.5], ["C", "4i", 0.2381, 0, 0.7219], ["C", "8j", 0.2422, 0.332, 0.7227]], "relaxed_in": "r²SCAN", "before_relaxation": {"source": "a calculated one from the Alexandria database", "space_group": "C2/m", "cell": {"a": 5.645, "b": 9.77, "c": 5.928, "beta": 108.52}, "sites": [["U", "2a", 0, 0, 0], ["U", "4g", 0, 0.334, 0], ["Ta", "4h", 0, 0.1668, 0.5], ["Nb", "2d", 0, 0.5, 0.5], ["C", "4i", 0.239, 0, 0.7261], ["C", "8j", 0.2439, 0.3318, 0.7269]]}}, "notes_on_the_results": {"notes": ["Through its 6 C, each U shares edges with 6 U, 4 Ta and 2 Nb, and corners with 4 Ta and 2 Nb. Through its 6 C, Ta shares edges with 6 U, 3 Ta and 3 Nb, and corners with 6 U. Through its 6 C, Nb shares edges with 6 U and 6 Ta, and corners with 6 U.", "The formation energy is relative to α-U, bcc Ta, bcc Nb and graphite."]}, "run_times": {"relaxation_and_ground_state": ["The learned potential PET-OMat, first guess at the structure, which DFT may not use (12 atoms): 10 s on 4 vCPUs (Intel Xeon).", "r²SCAN single point, 2 runs (12 atoms): 9 s (4×4×4 k-mesh, spin-polarised) and 9 s (294 k-points, light settings) on 4 vCPUs (AMD EPYC).", "r²SCAN single point, 18 runs (spin-polarised): from 12 s (12 atoms, 288 k-points, light settings) to 2.6 min (24 atoms, 144 k-points, light settings) on 16 vCPUs (Intel Xeon), summing to 16 min.", "r²SCAN relaxation, 3 runs (spin-polarised): from 4.0 min (12 atoms, 294 k-points, 8 steps) to 15 min (24 atoms, 300 k-points, 6 steps) on 16 vCPUs (Intel Xeon), summing to 30 min.", "r²SCAN single point with band energies (24 atoms, 300 k-points, bands at 220 k-points, spin-polarised): 88 s on 16 vCPUs (AMD EPYC).", "r²SCAN single point with density of states (24 atoms, 75 k-points, 600-point k-mesh for the density of states, spin-polarised): 22 s on 16 vCPUs (AMD EPYC).", "r²SCAN+SOC single point with density of states (24 atoms, 75 k-points, 600-point k-mesh for the density of states): 1.7 min on 16 vCPUs (AMD EPYC).", "Together these used 13 vCPU-hours."]}}